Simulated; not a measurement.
{"material": "Mg on BeTe(110)", "family": "semiconductors under one contact", "design": {"semiconductor": "BeTe", "face": "(110)", "contact": "Mg"}, "name": "Mg on BeTe(110)", "semiconductor": "BeTe", "semiconductor_face": "(110)", "contact": "Mg", "contact_structure": "hcp", "contact_space_group": "P6_3/mmc", "spin": "none, so any magnetic order is left out", "terminating_element": null, "segregated_element": null, "method": "Periodic cells of alternating semiconductor and contact, each with two interfaces and its own orientation of the contact, which takes the strain. The learned potential PET-MAD chose each cell's endings and arrangement. Our DFT code then relaxed all but the semiconductor's middle in r²SCAN (PAW, 480 eV). A barrier joins r²SCAN's Fermi level to the bulk's HSE06 band edges through the electrostatic potential in that middle, with spin–orbit coupling in the valence edge. It and the interface energy are means of the cell's two interfaces. The interface energy is against the bulk semiconductor and the strained contact, whose strain energy is the learned potential's, at the chemical potentials given, which are in the middle of any range that is left free, and against the pure element for any added atoms. That with no reservoir has each cell at the potentials that favour it least, of those that the two crystals allow. A relaxation has settled once its forces are under 0.12 eV/Å and the next step promises under 0.03 eV, or once they are under 0.35 eV/Å and two steps have gained under 0.03 eV.", "check_against_measurements": {"summary": "The calculated electron barriers were compared with 84 published values, for cleanly laid metals and a few silicides on 16 semiconductors, and their difference between two semiconductors under one contact was 0.42 eV off (root mean square), or 0.38 eV without two partly finished cases. Diamond, SiC, GaN and ZnO were then set aside, as their barriers had been 0.6 to 1.2 eV off in separate checks of changing the contact, and on the other eleven it was 0.30 eV off, against 0.58 eV for predicting none, with barriers that were 0.16 eV too low on average, and nearly 0.4 eV on ZnS, ZnTe and CdTe. The difference between two contacts on one III–V crystal was worse than predicting none, and so was that between two nitrides or other such compounds on Si or Ge. On Ge, counting a later comparison, six of the seven contacts that were calculated under 0.35 eV measure 0.49 to 0.60. The ordered alloys, InAs, GaSb, AlSb, AlP, BP, BAs, BeTe, CdSe, the polar faces of CdS, compound contacts on any of these but Si and Ge, hole barriers, interface energies and the effect of changing the face are unchecked.", "properties": {"electron barrier": {"bar": "missed, with an error in a change of 0.42 eV, against a bar of 0.40 and 1.50 for predicting no change, once two partly finished cases are counted", "least_change_taken_as_resolved": "0.45 eV"}}, "failed": {"a barrier's change between two contacts on one III–V crystal": "an error in a change of 0.22 eV, against a bar of 0.40 and 0.17 for predicting no change", "a barrier's change between two nitrides or other such compounds on Si or Ge": "an error in a change of 0.36 eV, against a bar of 0.40 and 0.26 for predicting no change"}}, "notes": ["every interface is clean and at 0 K; the search lets the outer 3 to 4 Å of each crystal mix, which for a reactive metal can take up most or all of the contact, as that may be only 11 Å thick", "the search is short and can miss the lowest arrangement, and the barriers have no image lowering or band bending", "the k-mesh is shifted to leave out the zone's centre, so states at a band's very edge aren't sampled; a negative barrier means that the Fermi level lies in the band, and its size is rough", "VASP supplied the band edges' small steps from the k-mesh to the true extrema, and the spin–orbit shift"], "caution": "Some of these results are doubtful; see the notes after them.", "electron_barrier_eV": 1.2, "hole_barrier_eV": 1.21, "hse06_band_gap_eV": 2.41, "interface_energy_J_per_m2": -0.2, "interface_energy_with_no_reservoir_J_per_m2": 0.17, "values_are": "means over the cells", "cells_without_a_result": 0, "barrier_standard_error_eV": 0.1, "barrier_standard_error_is": "from the difference between a cell's two interfaces", "chemical_potentials_against_the_elements_eV": {"Be": -0.47, "Te": -0.47, "Mg": 0.0}, "cells": [{"contact_face": "(0001)", "contact_strains_percent": [2.7, 0.6], "area_angstrom2": 90.6, "formula": "Be46Mg57Te55", "electron_barrier_eV": 1.36, "hole_barrier_eV": 1.05, "interface_energy_J_per_m2": -0.28, "rough_electron_barriers_at_the_semiconductors_upper_and_lower_faces_from_the_field_in_its_middle_eV": [1.46, 1.25], "k_mesh": [6, 2, 1], "largest_force_eV_per_angstrom": 0.076, "relaxation_settled": true, "thickest_mixed_layer_angstrom": 2.7, "contact_atoms": 57, "contact_atoms_over_3.6_angstrom_from_the_semiconductors": 33, "structure_from_the_learned_potential": {"lattice_angstrom": [[0.0, 5.66, 0.0], [-16.009, 0.0, 0.0], [7.294, -0.213, 41.635]], "species": ["Mg", "Mg", "Mg", "Mg", "Mg", "Mg", "Mg", "Mg", "Mg", "Mg", "Te", "Mg", "Mg", "Mg", "Mg", "Mg", "Mg", "Mg", "Mg", "Te", "Te", "Mg", "Te", "Te", "Mg", "Te", "Te", "Be", "Be", "Te", "Be", "Be", "Te", "Be", "Be", "Be", "Be", "Te", "Te", "Te", "Te", "Te", "Te", "Te", "Te", "Be", "Be", "Be", "Be", "Te", "Te", "Te", "Te", "Be", "Be", "Be", "Be", "Te", "Te", "Te", "Te", "Be", "Be", "Be", "Be", "Te", "Te", "Te", "Te", "Be", "Be", "Be", "Be", "Te", "Te", "Te", "Te", "Be", "Be", "Be", "Be", "Te", "Te", "Te", "Te", "Be", "Be", "Be", "Be", "Te", "Te", "Te", "Te", "Be", "Be", "Be", "Be", "Te", "Te", "Te", "Te", "Be", "Be", "Be", "Be", "Be", "Be", "Be", "Be", "Te", "Te", "Te", "Te", "Be", "Te", "Be", "Te", "Te", "Te", "Mg", "Mg", "Mg", "Mg", "Te", "Mg", "Mg", "Mg", "Te", "Mg", "Mg", "Mg", "Mg", "Mg", "Mg", "Mg", "Mg", "Mg", "Mg", "Mg", "Mg", "Mg", "Mg", "Mg", "Mg", "Mg", "Mg", "Mg", "Mg", "Mg", "Mg", "Mg", "Mg", "Mg", "Mg", "Mg", "Mg", "Mg", "Mg"], "cartesian_positions_angstrom": [[-10.043, 4.244, -17.25], [-14.844, 1.522, -17.15], [-5.212, 1.547, -17.111], [-2.017, 1.63, -17.106], [-13.308, 4.268, -17.007], [-6.766, 4.296, -16.974], [-8.298, 1.301, -16.966], [-11.773, 1.288, -16.986], [-0.438, 4.497, -17.004], [-3.615, 4.509, -16.992], [-10.04, 2.292, -14.872], [-0.236, 2.578, -14.7], [-3.739, 2.576, -14.689], [-5.613, 5.763, -14.392], [-14.371, 5.778, -14.405], [-9.98, 5.21, -14.349], [-1.993, 5.601, -14.288], [-13.974, 2.629, -12.549], [-6.019, 2.623, -12.547], [-12.101, 4.766, -12.399], [-7.898, 4.75, -12.387], [-1.985, 2.592, -12.242], [-3.97, 4.596, -12.247], [-0.015, 4.606, -12.254], [-10.007, 2.95, -12.109], [-14.015, 1.446, -9.993], [-5.989, 1.442, -9.992], [-12.054, 5.685, -10.051], [-7.954, 5.683, -10.046], [-10.002, 1.36, -9.927], [-4.02, 5.679, -9.963], [-15.982, 5.679, -9.965], [-1.996, 1.349, -9.848], [-13.998, 2.834, -7.981], [-6.009, 2.834, -7.981], [-10.005, 2.85, -7.971], [-1.999, 2.862, -7.945], [-12.009, 4.249, -8.055], [-7.998, 4.247, -8.053], [-4.017, 4.233, -8.014], [-15.99, 4.233, -8.015], [-14.008, 1.415, -6.004], [-10.006, 1.415, -6.004], [-6.004, 1.415, -6.004], [-2.001, 1.415, -6.004], [-12.007, 0.0, -6.004], [-8.005, 0.0, -6.004], [-4.002, 0.0, -6.004], [0.0, 0.0, -6.004], [-12.007, 4.245, -4.002], [-8.005, 4.245, -4.002], [-4.002, 4.245, -4.002], [0.0, 4.245, -4.002], [-10.006, 2.83, -4.002], [-6.004, 2.83, -4.002], [-2.001, 2.83, -4.002], [-14.008, 2.83, -4.002], [-10.006, 1.415, -2.001], [-6.004, 1.415, -2.001], [-2.001, 1.415, -2.001], [-14.008, 1.415, -2.001], [-8.005, 0.0, -2.001], [-4.002, 0.0, -2.001], [0.0, 0.0, -2.001], [-12.007, 0.0, -2.001], [-8.005, 4.245, 0.0], [-4.002, 4.245, 0.0], [0.0, 4.245, 0.0], [-12.007, 4.245, 0.0], [-6.004, 2.83, 0.0], [-2.001, 2.83, 0.0], [-14.008, 2.83, 0.0], [-10.006, 2.83, 0.0], [-6.004, 1.415, 2.001], [-2.001, 1.415, 2.001], [-14.008, 1.415, 2.001], [-10.006, 1.415, 2.001], [-4.002, 0.0, 2.001], [0.0, 0.0, 2.001], [-12.007, 0.0, 2.001], [-8.005, 0.0, 2.001], [-4.002, 4.245, 4.002], [0.0, 4.245, 4.002], [-12.007, 4.245, 4.002], [-8.005, 4.245, 4.002], [-2.001, 2.83, 4.002], [-14.008, 2.83, 4.002], [-10.006, 2.83, 4.002], [-6.004, 2.83, 4.002], [-2.001, 1.415, 6.004], [-14.008, 1.415, 6.004], [-10.006, 1.415, 6.004], [-6.004, 1.415, 6.004], [0.0, 0.0, 6.004], [-12.007, 0.0, 6.004], [-8.005, 0.0, 6.004], [-4.002, 0.0, 6.004], [-8.003, 4.258, 8.0], [-4.01, 4.24, 8.01], [-12.005, 4.239, 8.023], [-0.003, 4.222, 8.034], [-6.006, 2.857, 7.969], [-10.008, 2.849, 7.974], [-2.005, 2.823, 7.994], [-14.009, 2.811, 8.015], [-7.986, 5.722, 9.945], [-4.038, 5.684, 9.962], [-11.975, 5.651, 10.026], [-0.034, 5.624, 10.04], [-9.989, 1.433, 9.973], [-5.999, 1.461, 9.987], [-2.024, 1.376, 9.966], [-14.013, 1.345, 9.987], [-9.994, 2.904, 11.878], [-7.934, 4.304, 11.976], [-5.984, 2.765, 12.04], [-4.175, 4.465, 12.134], [-11.814, 4.449, 12.157], [-0.051, 4.563, 12.282], [-13.956, 2.796, 12.336], [-2.069, 2.717, 12.408], [-7.238, 1.117, 13.967], [-4.206, 1.103, 14.084], [-10.026, 1.703, 14.111], [-9.746, 4.548, 14.262], [-0.944, 0.606, 14.384], [-5.945, 3.891, 14.426], [-14.092, 1.445, 14.803], [-2.724, 2.172, 16.642], [-12.238, 2.423, 16.81], [-7.524, 5.088, 16.784], [-9.005, 2.389, 16.784], [-4.303, 4.986, 16.822], [-5.854, 2.122, 16.854], [-13.982, 5.111, 16.898], [-15.687, 2.35, 16.967], [-1.22, 5.016, 17.099], [-10.725, 5.173, 17.07], [-9.123, 4.156, 19.461], [-7.537, 1.26, 19.392], [-12.348, 4.194, 19.466], [-10.735, 1.412, 19.403], [-15.515, 4.13, 19.498], [-13.934, 1.343, 19.448], [-2.777, 3.993, 19.475], [-1.135, 1.268, 19.496], [-5.964, 4.062, 19.393], [-4.312, 1.186, 19.408], [-9.12, 2.328, 21.973], [-7.524, 5.093, 21.992], [-12.346, 2.348, 21.996], [-10.732, 5.176, 22.016], [-15.578, 2.257, 22.075], [-13.948, 5.126, 22.024], [-2.752, 2.104, 22.047], [-1.126, 5.028, 22.01], [-5.907, 2.236, 22.01], [-4.374, 5.016, 21.975]]}, "structure_relaxed_in_r2scan": {"lattice_angstrom": [[0.0, 5.66, 0.0], [-16.009, 0.0, 0.0], [7.307, -0.165, 41.786]], "species": ["Mg", "Mg", "Mg", "Mg", "Mg", "Mg", "Mg", "Mg", "Mg", "Mg", "Te", "Mg", "Mg", "Mg", "Mg", "Mg", "Mg", "Mg", "Mg", "Te", "Te", "Mg", "Te", "Te", "Mg", "Te", "Te", "Be", "Be", "Te", "Be", "Be", "Te", "Be", "Be", "Be", "Be", "Te", "Te", "Te", "Te", "Te", "Te", "Te", "Te", "Be", "Be", "Be", "Be", "Te", "Te", "Te", "Te", "Be", "Be", "Be", "Be", "Te", "Te", "Te", "Te", "Be", "Be", "Be", "Be", "Te", "Te", "Te", "Te", "Be", "Be", "Be", "Be", "Te", "Te", "Te", "Te", "Be", "Be", "Be", "Be", "Te", "Te", "Te", "Te", "Be", "Be", "Be", "Be", "Te", "Te", "Te", "Te", "Be", "Be", "Be", "Be", "Te", "Te", "Te", "Te", "Be", "Be", "Be", "Be", "Be", "Be", "Be", "Be", "Te", "Te", "Te", "Te", "Be", "Te", "Be", "Te", "Te", "Te", "Mg", "Mg", "Mg", "Mg", "Te", "Mg", "Mg", "Mg", "Te", "Mg", "Mg", "Mg", "Mg", "Mg", "Mg", "Mg", "Mg", "Mg", "Mg", "Mg", "Mg", "Mg", "Mg", "Mg", "Mg", "Mg", "Mg", "Mg", "Mg", "Mg", "Mg", "Mg", "Mg", "Mg", "Mg", "Mg", "Mg", "Mg", "Mg"], "cartesian_positions_angstrom": [[-10.053, 4.23, -17.257], [-14.816, 1.54, -17.169], [-5.242, 1.553, -17.126], [-2.016, 1.62, -17.187], [-13.242, 4.253, -16.988], [-6.822, 4.272, -16.95], [-8.338, 1.261, -16.977], [-11.736, 1.246, -16.965], [-0.434, 4.511, -16.998], [-3.593, 4.516, -16.992], [-10.013, 2.32, -14.848], [-0.298, 2.583, -14.715], [-3.696, 2.564, -14.703], [-5.582, 5.749, -14.392], [-14.454, 5.745, -14.425], [-9.987, 5.217, -14.393], [-1.991, 5.549, -14.261], [-14.006, 2.626, -12.607], [-5.994, 2.624, -12.592], [-12.1, 4.758, -12.394], [-7.903, 4.756, -12.375], [-2.004, 2.588, -12.259], [-3.98, 4.585, -12.149], [-0.018, 4.575, -12.144], [-10.001, 2.974, -12.127], [-14.016, 1.463, -9.996], [-5.997, 1.464, -9.985], [-12.055, 5.7, -10.064], [-7.956, 5.702, -10.053], [-10.006, 1.378, -9.932], [-4.03, 5.7, -9.943], [-15.984, 5.695, -9.945], [-2.001, 1.367, -9.842], [-13.999, 2.84, -7.995], [-6.013, 2.842, -7.99], [-10.006, 2.85, -7.986], [-2.001, 2.867, -7.956], [-12.009, 4.255, -8.049], [-8.004, 4.254, -8.045], [-4.018, 4.24, -7.992], [-15.992, 4.24, -7.992], [-14.008, 1.415, -6.004], [-10.006, 1.415, -6.004], [-6.004, 1.415, -6.004], [-2.001, 1.415, -6.004], [-12.007, 0.0, -6.004], [-8.005, 0.0, -6.004], [-4.002, 0.0, -6.004], [0.0, 0.0, -6.004], [-12.007, 4.245, -4.002], [-8.005, 4.245, -4.002], [-4.002, 4.245, -4.002], [0.0, 4.245, -4.002], [-10.006, 2.83, -4.002], [-6.004, 2.83, -4.002], [-2.001, 2.83, -4.002], [-14.008, 2.83, -4.002], [-10.006, 1.415, -2.001], [-6.004, 1.415, -2.001], [-2.001, 1.415, -2.001], [-14.008, 1.415, -2.001], [-8.005, 0.0, -2.001], [-4.002, 0.0, -2.001], [0.0, 0.0, -2.001], [-12.007, 0.0, -2.001], [-8.005, 4.245, 0.0], [-4.002, 4.245, 0.0], [0.0, 4.245, 0.0], [-12.007, 4.245, 0.0], [-6.004, 2.83, 0.0], [-2.001, 2.83, 0.0], [-14.008, 2.83, 0.0], [-10.006, 2.83, 0.0], [-6.004, 1.415, 2.001], [-2.001, 1.415, 2.001], [-14.008, 1.415, 2.001], [-10.006, 1.415, 2.001], [-4.002, 0.0, 2.001], [0.0, 0.0, 2.001], [-12.007, 0.0, 2.001], [-8.005, 0.0, 2.001], [-4.002, 4.245, 4.002], [0.0, 4.245, 4.002], [-12.007, 4.245, 4.002], [-8.005, 4.245, 4.002], [-2.001, 2.83, 4.002], [-14.008, 2.83, 4.002], [-10.006, 2.83, 4.002], [-6.004, 2.83, 4.002], [-2.001, 1.415, 6.004], [-14.008, 1.415, 6.004], [-10.006, 1.415, 6.004], [-6.004, 1.415, 6.004], [0.0, 0.0, 6.004], [-12.007, 0.0, 6.004], [-8.005, 0.0, 6.004], [-4.002, 0.0, 6.004], [-8.006, 4.263, 7.978], [-4.013, 4.24, 7.988], [-12.014, 4.241, 8.008], [-0.008, 4.22, 8.022], [-6.012, 2.86, 7.979], [-10.01, 2.857, 7.97], [-2.009, 2.822, 8.004], [-14.013, 2.813, 8.021], [-7.997, 5.724, 9.931], [-4.036, 5.69, 9.943], [-11.987, 5.667, 10.015], [-0.049, 5.631, 10.033], [-10.002, 1.44, 9.935], [-6.004, 1.459, 9.978], [-2.029, 1.386, 9.961], [-14.03, 1.35, 9.979], [-9.991, 2.915, 11.835], [-7.968, 4.304, 11.92], [-6.033, 2.799, 11.999], [-4.188, 4.442, 12.059], [-11.829, 4.434, 12.11], [-0.078, 4.555, 12.256], [-13.976, 2.803, 12.343], [-2.094, 2.692, 12.457], [-7.206, 1.11, 14.03], [-4.181, 1.024, 14.081], [-9.949, 1.662, 13.944], [-9.807, 4.512, 14.276], [-0.939, 0.617, 14.391], [-5.927, 3.901, 14.41], [-14.056, 1.404, 14.758], [-2.708, 2.18, 16.599], [-12.221, 2.429, 16.769], [-7.531, 5.071, 16.78], [-9.072, 2.374, 16.701], [-4.291, 4.982, 16.838], [-5.862, 2.133, 16.894], [-13.948, 5.106, 16.913], [-15.668, 2.325, 16.936], [-1.194, 5.009, 17.079], [-10.756, 5.146, 17.063], [-9.134, 4.166, 19.528], [-7.532, 1.3, 19.449], [-12.342, 4.186, 19.515], [-10.719, 1.41, 19.4], [-15.515, 4.125, 19.52], [-13.921, 1.359, 19.474], [-2.747, 4.018, 19.538], [-1.13, 1.269, 19.55], [-5.942, 4.093, 19.407], [-4.304, 1.231, 19.458], [-9.142, 2.312, 22.02], [-7.525, 5.103, 22.066], [-12.319, 2.324, 22.03], [-10.723, 5.167, 22.142], [-15.564, 2.258, 22.161], [-13.93, 5.128, 22.094], [-2.738, 2.127, 22.146], [-1.109, 5.047, 22.107], [-5.894, 2.244, 22.112], [-4.356, 5.043, 22.05]]}}, {"contact_face": "(0001)", "contact_strains_percent": [2.7, -5.7], "area_angstrom2": 68.0, "formula": "Be35Mg54Te42", "electron_barrier_eV": 1.3, "hole_barrier_eV": 1.11, "interface_energy_J_per_m2": -0.24, "k_mesh": [6, 2, 1], "largest_force_eV_per_angstrom": 0.04, "relaxation_settled": true, "thickest_mixed_layer_angstrom": 2.6, "contact_atoms": 54, "contact_atoms_over_3.6_angstrom_from_the_semiconductors": 34, "structure_from_the_learned_potential": {"lattice_angstrom": [[0.0, 5.66, 0.0], [-12.007, 0.0, 0.0], [-1.178, 0.001, 45.093]], "species": ["Mg", "Mg", "Mg", "Mg", "Mg", "Mg", "Mg", "Mg", "Mg", "Mg", "Te", "Te", "Mg", "Mg", "Be", "Mg", "Mg", "Te", "Mg", "Te", "Te", "Te", "Te", "Be", "Te", "Be", "Be", "Be", "Be", "Be", "Te", "Te", "Te", "Te", "Te", "Te", "Be", "Be", "Be", "Te", "Te", "Te", "Be", "Be", "Be", "Te", "Te", "Te", "Be", "Be", "Be", "Te", "Te", "Te", "Be", "Be", "Be", "Te", "Te", "Te", "Be", "Be", "Be", "Te", "Te", "Te", "Be", "Be", "Be", "Te", "Te", "Te", "Be", "Be", "Be", "Te", "Te", "Te", "Be", "Be", "Be", "Be", "Te", "Be", "Be", "Te", "Te", "Te", "Be", "Mg", "Te", "Mg", "Te", "Mg", "Mg", "Mg", "Mg", "Mg", "Te", "Mg", "Mg", "Mg", "Mg", "Mg", "Mg", "Mg", "Mg", "Mg", "Mg", "Mg", "Mg", "Mg", "Mg", "Mg", "Mg", "Mg", "Mg", "Mg", "Mg", "Mg", "Mg", "Mg", "Mg", "Mg", "Mg", "Mg", "Mg", "Mg", "Mg", "Mg", "Mg"], "cartesian_positions_angstrom": [[-2.782, 0.88, -17.81], [-1.262, 3.582, -17.726], [-10.305, 3.531, -17.263], [-4.236, 3.742, -17.444], [-7.262, 3.586, -17.143], [-8.798, 0.622, -17.124], [-5.723, 0.731, -17.18], [-11.862, 0.683, -17.27], [-2.04, 5.087, -15.294], [-2.741, 2.27, -15.122], [-10.374, 1.794, -14.631], [-5.91, 1.871, -14.452], [-5.916, 4.704, -14.243], [-10.06, 4.641, -14.238], [-2.147, 3.732, -13.096], [-0.73, 1.533, -12.767], [-8.293, 1.785, -12.472], [-8.007, 4.58, -12.291], [-3.964, 1.788, -12.19], [-0.058, 4.455, -12.175], [-4.065, 4.597, -12.048], [-10.004, 1.444, -10.082], [-6.031, 1.48, -10.038], [-8.019, 5.66, -9.982], [-2.006, 1.428, -9.955], [-11.998, 5.652, -9.98], [-4.037, 5.691, -9.834], [-9.993, 2.809, -8.028], [-6.02, 2.829, -7.995], [-1.982, 2.859, -7.973], [-8.008, 4.234, -8.023], [-11.985, 4.237, -8.01], [-4.01, 4.213, -7.961], [-2.001, 1.415, -6.004], [-10.006, 1.415, -6.004], [-6.004, 1.415, -6.004], [0.0, 0.0, -6.004], [-8.005, 0.0, -6.004], [-4.002, 0.0, -6.004], [0.0, 4.245, -4.002], [-8.005, 4.245, -4.002], [-4.002, 4.245, -4.002], [-10.006, 2.83, -4.002], [-6.004, 2.83, -4.002], [-2.001, 2.83, -4.002], [-10.006, 1.415, -2.001], [-6.004, 1.415, -2.001], [-2.001, 1.415, -2.001], [-8.005, 0.0, -2.001], [-4.002, 0.0, -2.001], [0.0, 0.0, -2.001], [-8.005, 4.245, 0.0], [-4.002, 4.245, 0.0], [0.0, 4.245, 0.0], [-6.004, 2.83, 0.0], [-2.001, 2.83, 0.0], [-10.006, 2.83, 0.0], [-6.004, 1.415, 2.001], [-2.001, 1.415, 2.001], [-10.006, 1.415, 2.001], [-4.002, 0.0, 2.001], [0.0, 0.0, 2.001], [-8.005, 0.0, 2.001], [-4.002, 4.245, 4.002], [0.0, 4.245, 4.002], [-8.005, 4.245, 4.002], [-2.001, 2.83, 4.002], [-10.006, 2.83, 4.002], [-6.004, 2.83, 4.002], [-2.001, 1.415, 6.004], [-10.006, 1.415, 6.004], [-6.004, 1.415, 6.004], [0.0, 0.0, 6.004], [-8.005, 0.0, 6.004], [-4.002, 0.0, 6.004], [-3.985, 4.237, 7.994], [-8.026, 4.218, 8.033], [-0.006, 4.254, 8.04], [-6.009, 2.857, 7.945], [-1.992, 2.841, 7.989], [-10.024, 2.809, 8.009], [-3.964, 5.711, 9.91], [-6.0, 1.349, 9.845], [-7.989, 5.622, 10.029], [-0.063, 5.693, 10.02], [-10.011, 1.363, 10.016], [-2.013, 1.496, 10.048], [-3.92, 4.486, 12.069], [-2.064, 2.825, 12.16], [-6.022, 2.65, 12.201], [-0.206, 4.495, 12.212], [-9.969, 2.91, 12.307], [-7.91, 4.713, 12.37], [-2.202, 0.278, 13.982], [-5.718, 5.694, 14.304], [-3.957, 2.727, 14.517], [-0.825, 2.905, 14.609], [-7.186, 2.717, 14.886], [-10.059, 2.112, 15.006], [-3.908, 0.743, 16.941], [-2.401, 3.597, 17.06], [-0.922, 0.7, 17.067], [-5.423, 3.647, 17.11], [-6.89, 0.762, 17.308], [-11.424, 3.612, 17.321], [-8.4, 3.641, 17.495], [-9.906, 0.692, 17.506], [-3.932, 2.494, 19.648], [-2.427, 5.337, 19.656], [-6.921, 2.496, 19.939], [-5.423, 5.324, 19.762], [-9.93, 2.523, 20.004], [-8.41, 5.354, 20.051], [-0.921, 2.475, 19.76], [-11.447, 5.323, 19.938], [-3.923, 0.744, 22.25], [-2.409, 3.588, 22.269], [-6.923, 0.773, 22.554], [-5.422, 3.596, 22.37], [-9.934, 0.756, 22.641], [-8.417, 3.573, 22.646], [-0.92, 0.77, 22.413], [-11.423, 3.586, 22.564], [-3.896, 2.534, 24.779], [-2.402, 5.339, 24.858], [-6.878, 2.483, 25.241], [-5.409, 5.315, 24.947], [-9.894, 2.482, 25.333], [-8.402, 5.327, 25.261], [-0.887, 2.444, 25.078], [-11.424, 5.309, 25.232]]}, "structure_relaxed_in_r2scan": {"lattice_angstrom": [[0.0, 5.66, 0.0], [-12.007, 0.0, 0.0], [-1.162, 0.028, 45.429]], "species": ["Mg", "Mg", "Mg", "Mg", "Mg", "Mg", "Mg", "Mg", "Mg", "Mg", "Te", "Te", "Mg", "Mg", "Be", "Mg", "Mg", "Te", "Mg", "Te", "Te", "Te", "Te", "Be", "Te", "Be", "Be", "Be", "Be", "Be", "Te", "Te", "Te", "Te", "Te", "Te", "Be", "Be", "Be", "Te", "Te", "Te", "Be", "Be", "Be", "Te", "Te", "Te", "Be", "Be", "Be", "Te", "Te", "Te", "Be", "Be", "Be", "Te", "Te", "Te", "Be", "Be", "Be", "Te", "Te", "Te", "Be", "Be", "Be", "Te", "Te", "Te", "Be", "Be", "Be", "Te", "Te", "Te", "Be", "Be", "Be", "Be", "Te", "Be", "Be", "Te", "Te", "Te", "Be", "Mg", "Te", "Mg", "Te", "Mg", "Mg", "Mg", "Mg", "Mg", "Te", "Mg", "Mg", "Mg", "Mg", "Mg", "Mg", "Mg", "Mg", "Mg", "Mg", "Mg", "Mg", "Mg", "Mg", "Mg", "Mg", "Mg", "Mg", "Mg", "Mg", "Mg", "Mg", "Mg", "Mg", "Mg", "Mg", "Mg", "Mg", "Mg", "Mg", "Mg", "Mg"], "cartesian_positions_angstrom": [[-2.781, 0.873, -17.936], [-1.226, 3.558, -17.843], [-10.284, 3.481, -17.308], [-4.239, 3.732, -17.56], [-7.238, 3.548, -17.237], [-8.763, 0.613, -17.226], [-5.687, 0.74, -17.122], [-11.836, 0.627, -17.321], [-2.118, 5.08, -15.44], [-2.883, 2.267, -15.131], [-10.365, 1.835, -14.538], [-5.86, 1.866, -14.297], [-5.893, 4.693, -14.295], [-10.12, 4.682, -14.21], [-2.153, 3.811, -13.155], [-0.823, 1.485, -12.97], [-8.292, 1.811, -12.454], [-8.008, 4.606, -12.31], [-3.928, 1.799, -12.142], [-0.072, 4.477, -12.151], [-4.095, 4.592, -12.027], [-10.001, 1.446, -10.058], [-6.024, 1.47, -10.002], [-8.02, 5.672, -9.983], [-2.001, 1.445, -9.936], [-12.01, 5.674, -9.99], [-4.015, 5.695, -9.836], [-9.994, 2.816, -8.025], [-6.018, 2.832, -7.989], [-1.986, 2.867, -7.965], [-8.006, 4.237, -8.022], [-11.987, 4.248, -8.01], [-4.011, 4.22, -7.955], [-2.001, 1.415, -6.004], [-10.006, 1.415, -6.004], [-6.004, 1.415, -6.004], [0.0, 0.0, -6.004], [-8.005, 0.0, -6.004], [-4.002, 0.0, -6.004], [0.0, 4.245, -4.002], [-8.005, 4.245, -4.002], [-4.002, 4.245, -4.002], [-10.006, 2.83, -4.002], [-6.004, 2.83, -4.002], [-2.001, 2.83, -4.002], [-10.006, 1.415, -2.001], [-6.004, 1.415, -2.001], [-2.001, 1.415, -2.001], [-8.005, 0.0, -2.001], [-4.002, 0.0, -2.001], [0.0, 0.0, -2.001], [-8.005, 4.245, 0.0], [-4.002, 4.245, 0.0], [0.0, 4.245, 0.0], [-6.004, 2.83, 0.0], [-2.001, 2.83, 0.0], [-10.006, 2.83, 0.0], [-6.004, 1.415, 2.001], [-2.001, 1.415, 2.001], [-10.006, 1.415, 2.001], [-4.002, 0.0, 2.001], [0.0, 0.0, 2.001], [-8.005, 0.0, 2.001], [-4.002, 4.245, 4.002], [0.0, 4.245, 4.002], [-8.005, 4.245, 4.002], [-2.001, 2.83, 4.002], [-10.006, 2.83, 4.002], [-6.004, 2.83, 4.002], [-2.001, 1.415, 6.004], [-10.006, 1.415, 6.004], [-6.004, 1.415, 6.004], [0.0, 0.0, 6.004], [-8.005, 0.0, 6.004], [-4.002, 0.0, 6.004], [-3.992, 4.244, 7.971], [-8.027, 4.222, 8.004], [-0.015, 4.259, 8.015], [-6.009, 2.863, 7.949], [-2.0, 2.851, 7.985], [-10.03, 2.826, 7.994], [-3.982, 5.721, 9.888], [-6.01, 1.375, 9.846], [-7.998, 5.651, 9.98], [-0.072, 5.707, 9.989], [-10.023, 1.378, 9.957], [-2.029, 1.502, 10.023], [-3.956, 4.454, 11.996], [-2.073, 2.88, 12.073], [-6.106, 2.686, 12.221], [-0.228, 4.51, 12.147], [-9.988, 2.953, 12.226], [-7.959, 4.76, 12.272], [-2.266, 0.044, 14.113], [-5.766, 5.546, 14.358], [-3.964, 2.65, 14.489], [-0.856, 2.755, 14.518], [-7.229, 2.624, 14.929], [-10.095, 2.02, 14.815], [-3.895, 0.754, 16.961], [-2.374, 3.616, 17.01], [-0.868, 0.705, 17.065], [-5.402, 3.668, 17.111], [-6.89, 0.774, 17.375], [-11.352, 3.58, 17.198], [-8.376, 3.646, 17.567], [-9.865, 0.698, 17.384], [-3.921, 2.516, 19.698], [-2.409, 5.35, 19.656], [-6.909, 2.506, 20.062], [-5.426, 5.327, 19.797], [-9.923, 2.5, 20.008], [-8.419, 5.348, 20.134], [-0.907, 2.494, 19.779], [-11.419, 5.322, 19.924], [-3.907, 0.748, 22.362], [-2.383, 3.594, 22.353], [-6.914, 0.773, 22.676], [-5.414, 3.591, 22.488], [-9.923, 0.759, 22.736], [-8.396, 3.566, 22.773], [-0.889, 0.768, 22.49], [-11.404, 3.598, 22.651], [-3.872, 2.559, 24.968], [-2.36, 5.341, 25.004], [-6.85, 2.467, 25.457], [-5.397, 5.318, 25.098], [-9.87, 2.487, 25.487], [-8.365, 5.324, 25.472], [-0.863, 2.454, 25.248], [-11.396, 5.309, 25.439]]}}, {"contact_face": "(10-11)", "contact_strains_percent": [0.6, -3.1], "area_angstrom2": 90.6, "formula": "Be45Mg49Te53", "electron_barrier_eV": 1.03, "hole_barrier_eV": 1.38, "interface_energy_J_per_m2": -0.11, "rough_electron_barriers_at_the_semiconductors_upper_and_lower_faces_from_the_field_in_its_middle_eV": [1.39, 0.67], "depth_of_the_deepest_atom_whose_bonding_differs_from_the_bulks_angstrom": 4.0, "k_mesh": [4, 4, 1], "largest_force_eV_per_angstrom": 0.084, "relaxation_settled": true, "thickest_mixed_layer_angstrom": 2.3, "contact_atoms": 49, "contact_atoms_over_3.6_angstrom_from_the_semiconductors": 28, "structure_from_the_learned_potential": {"lattice_angstrom": [[8.005, 5.66, 0.0], [-8.005, 5.66, 0.0], [-5.032, -0.64, 38.285]], "species": ["Mg", "Mg", "Mg", "Mg", "Mg", "Mg", "Mg", "Mg", "Mg", "Mg", "Mg", "Mg", "Mg", "Te", "Te", "Te", "Te", "Mg", "Be", "Te", "Te", "Be", "Be", "Te", "Te", "Be", "Be", "Be", "Be", "Be", "Te", "Te", "Te", "Te", "Te", "Te", "Te", "Te", "Be", "Be", "Be", "Be", "Te", "Te", "Te", "Te", "Be", "Be", "Be", "Be", "Te", "Te", "Te", "Te", "Be", "Be", "Be", "Be", "Te", "Te", "Te", "Te", "Be", "Be", "Be", "Be", "Te", "Te", "Te", "Te", "Be", "Be", "Be", "Be", "Te", "Te", "Te", "Te", "Be", "Be", "Be", "Be", "Te", "Te", "Te", "Te", "Be", "Be", "Be", "Be", "Te", "Te", "Te", "Te", "Be", "Be", "Be", "Be", "Te", "Be", "Be", "Be", "Be", "Te", "Te", "Te", "Be", "Mg", "Te", "Te", "Te", "Te", "Mg", "Mg", "Mg", "Mg", "Te", "Mg", "Mg", "Mg", "Mg", "Mg", "Mg", "Mg", "Mg", "Mg", "Mg", "Mg", "Mg", "Mg", "Mg", "Mg", "Mg", "Mg", "Mg", "Mg", "Mg", "Mg", "Mg", "Mg", "Mg", "Mg", "Mg", "Mg", "Mg", "Mg", "Mg"], "cartesian_positions_angstrom": [[2.231, 8.057, -15.63], [-2.537, 2.386, -15.637], [0.668, 2.25, -15.568], [-0.94, 7.911, -15.534], [-4.152, 7.889, -15.352], [3.662, 5.639, -14.662], [6.866, 5.645, -14.463], [-5.932, 5.469, -14.219], [-2.279, 5.437, -14.178], [4.898, 7.452, -12.646], [1.406, 7.526, -12.762], [-2.097, 8.279, -12.648], [1.896, 2.701, -12.663], [0.04, 4.818, -12.397], [0.082, 10.053, -12.212], [-4.075, 4.426, -12.171], [3.981, 4.519, -12.077], [-1.867, 4.121, -10.465], [0.111, 5.803, -10.048], [-6.038, 7.109, -10.07], [-2.011, 7.107, -10.015], [-4.081, 5.722, -10.027], [0.083, 11.25, -10.052], [2.073, 7.148, -9.982], [6.053, 6.994, -9.985], [3.961, 5.657, -9.912], [2.01, 2.794, -8.024], [-1.995, 8.488, -7.971], [1.987, 8.507, -7.975], [-1.994, 2.807, -7.947], [0.022, 4.251, -8.063], [-3.999, 4.25, -8.031], [-0.0, 9.901, -8.025], [4.002, 4.215, -7.99], [2.001, 7.075, -6.004], [-2.001, 7.075, -6.004], [-2.001, 1.415, -6.004], [2.001, 1.415, -6.004], [-4.002, 5.66, -6.004], [-8.005, 5.66, -6.004], [0.0, 5.66, -6.004], [4.002, 5.66, -6.004], [-4.002, 4.245, -4.002], [0.0, 9.905, -4.002], [0.0, 4.245, -4.002], [4.002, 4.245, -4.002], [-2.001, 8.49, -4.002], [2.001, 2.83, -4.002], [2.001, 8.49, -4.002], [-2.001, 2.83, -4.002], [-2.001, 7.075, -2.001], [2.001, 1.415, -2.001], [2.001, 7.075, -2.001], [-2.001, 1.415, -2.001], [0.0, 0.0, -2.001], [4.002, 5.66, -2.001], [-4.002, 5.66, -2.001], [0.0, 5.66, -2.001], [0.0, 9.905, 0.0], [4.002, 4.245, 0.0], [-4.002, 4.245, 0.0], [0.0, 4.245, 0.0], [2.001, 2.83, 0.0], [-2.001, 2.83, 0.0], [-2.001, 8.49, 0.0], [2.001, 8.49, 0.0], [2.001, 1.415, 2.001], [-2.001, 1.415, 2.001], [-2.001, 7.075, 2.001], [2.001, 7.075, 2.001], [4.002, 5.66, 2.001], [0.0, 5.66, 2.001], [-8.005, 5.66, 2.001], [-4.002, 5.66, 2.001], [4.002, 4.245, 4.002], [0.0, 4.245, 4.002], [0.0, 9.905, 4.002], [-4.002, 4.245, 4.002], [-2.001, 2.83, 4.002], [2.001, 8.49, 4.002], [2.001, 2.83, 4.002], [-2.001, 8.49, 4.002], [-2.001, 1.415, 6.004], [2.001, 7.075, 6.004], [2.001, 1.415, 6.004], [-2.001, 7.075, 6.004], [0.0, 5.66, 6.004], [-4.002, 5.66, 6.004], [4.002, 5.66, 6.004], [0.0, 0.0, 6.004], [-3.982, 4.204, 7.988], [-0.026, 9.866, 7.989], [3.998, 4.27, 8.05], [-0.002, 4.27, 8.05], [1.997, 8.505, 7.954], [1.997, 2.854, 7.965], [-2.04, 8.482, 8.012], [-1.969, 2.822, 8.012], [-6.007, 6.965, 9.859], [-3.987, 5.608, 9.953], [-0.024, 11.27, 9.955], [-0.062, 5.77, 10.0], [4.056, 5.772, 9.998], [1.996, 7.113, 9.96], [-2.09, 7.102, 10.057], [6.084, 7.105, 10.058], [1.991, 8.608, 11.85], [1.989, 3.027, 11.915], [-4.056, 4.312, 12.084], [0.038, 9.977, 12.086], [4.054, 4.766, 12.293], [-0.072, 4.768, 12.301], [-2.168, 8.278, 12.688], [-1.848, 2.618, 12.693], [3.441, 7.418, 13.764], [0.536, 7.415, 13.771], [-5.976, 7.331, 14.301], [-4.352, 4.996, 14.885], [0.351, 10.679, 14.878], [5.259, 5.218, 14.98], [-1.262, 5.2, 15.007], [1.998, 4.925, 14.98], [-2.742, 2.562, 16.044], [-1.266, 8.244, 16.073], [0.281, 2.635, 16.324], [-4.274, 8.335, 16.369], [1.979, 8.357, 16.281], [6.822, 5.758, 17.532], [3.61, 5.817, 17.495], [-6.018, 5.714, 17.627], [-2.829, 5.793, 17.544], [0.393, 5.827, 17.497], [-1.249, 3.323, 18.781], [-4.399, 3.262, 18.804], [2.0, 3.352, 18.816], [-2.746, 8.973, 18.91], [0.365, 8.92, 18.885], [0.376, 0.908, 20.162], [5.235, 6.512, 20.142], [-4.412, 6.546, 20.143], [-1.208, 6.43, 20.177], [2.007, 6.479, 20.133], [0.368, 3.944, 21.368], [-2.866, 3.969, 21.336], [3.587, 4.09, 21.426], [6.833, 4.179, 21.535], [-5.976, 4.115, 21.394]]}, "structure_relaxed_in_r2scan": {"lattice_angstrom": [[8.005, 5.66, 0.0], [-8.005, 5.66, 0.0], [-5.051, -0.794, 38.38]], "species": ["Mg", "Mg", "Mg", "Mg", "Mg", "Mg", "Mg", "Mg", "Mg", "Mg", "Mg", "Mg", "Mg", "Te", "Te", "Te", "Te", "Mg", "Be", "Te", "Te", "Be", "Be", "Te", "Te", "Be", "Be", "Be", "Be", "Be", "Te", "Te", "Te", "Te", "Te", "Te", "Te", "Te", "Be", "Be", "Be", "Be", "Te", "Te", "Te", "Te", "Be", "Be", "Be", "Be", "Te", "Te", "Te", "Te", "Be", "Be", "Be", "Be", "Te", "Te", "Te", "Te", "Be", "Be", "Be", "Be", "Te", "Te", "Te", "Te", "Be", "Be", "Be", "Be", "Te", "Te", "Te", "Te", "Be", "Be", "Be", "Be", "Te", "Te", "Te", "Te", "Be", "Be", "Be", "Be", "Te", "Te", "Te", "Te", "Be", "Be", "Be", "Be", "Te", "Be", "Be", "Be", "Be", "Te", "Te", "Te", "Be", "Mg", "Te", "Te", "Te", "Te", "Mg", "Mg", "Mg", "Mg", "Te", "Mg", "Mg", "Mg", "Mg", "Mg", "Mg", "Mg", "Mg", "Mg", "Mg", "Mg", "Mg", "Mg", "Mg", "Mg", "Mg", "Mg", "Mg", "Mg", "Mg", "Mg", "Mg", "Mg", "Mg", "Mg", "Mg", "Mg", "Mg", "Mg", "Mg"], "cartesian_positions_angstrom": [[2.281, 8.124, -15.644], [-2.513, 2.425, -15.687], [0.683, 2.293, -15.612], [-0.895, 7.993, -15.544], [-4.12, 7.932, -15.428], [3.686, 5.625, -14.651], [6.918, 5.665, -14.444], [-5.914, 5.505, -14.242], [-2.321, 5.487, -14.181], [4.913, 7.473, -12.738], [1.376, 7.486, -12.863], [-2.112, 8.29, -12.725], [1.914, 2.642, -12.727], [0.048, 4.768, -12.358], [0.07, 10.027, -12.156], [-4.09, 4.412, -12.126], [3.954, 4.477, -12.022], [-1.88, 4.102, -10.515], [0.121, 5.792, -10.066], [-6.035, 7.102, -10.05], [-2.001, 7.107, -10.016], [-4.072, 5.725, -10.019], [0.065, 11.253, -10.049], [2.056, 7.16, -9.984], [6.031, 7.004, -9.969], [3.942, 5.663, -9.926], [2.01, 2.795, -8.037], [-1.996, 8.484, -7.993], [1.987, 8.503, -7.992], [-2.0, 2.804, -7.961], [0.019, 4.247, -8.044], [-4.007, 4.252, -8.008], [-0.002, 9.904, -8.005], [3.999, 4.22, -7.979], [2.001, 7.075, -6.004], [-2.001, 7.075, -6.004], [-2.001, 1.415, -6.004], [2.001, 1.415, -6.004], [-4.002, 5.66, -6.004], [-8.005, 5.66, -6.004], [0.0, 5.66, -6.004], [4.002, 5.66, -6.004], [-4.002, 4.245, -4.002], [0.0, 9.905, -4.002], [0.0, 4.245, -4.002], [4.002, 4.245, -4.002], [-2.001, 8.49, -4.002], [2.001, 2.83, -4.002], [2.001, 8.49, -4.002], [-2.001, 2.83, -4.002], [-2.001, 7.075, -2.001], [2.001, 1.415, -2.001], [2.001, 7.075, -2.001], [-2.001, 1.415, -2.001], [0.0, 0.0, -2.001], [4.002, 5.66, -2.001], [-4.002, 5.66, -2.001], [0.0, 5.66, -2.001], [0.0, 9.905, 0.0], [4.002, 4.245, 0.0], [-4.002, 4.245, 0.0], [0.0, 4.245, 0.0], [2.001, 2.83, 0.0], [-2.001, 2.83, 0.0], [-2.001, 8.49, 0.0], [2.001, 8.49, 0.0], [2.001, 1.415, 2.001], [-2.001, 1.415, 2.001], [-2.001, 7.075, 2.001], [2.001, 7.075, 2.001], [4.002, 5.66, 2.001], [0.0, 5.66, 2.001], [-8.005, 5.66, 2.001], [-4.002, 5.66, 2.001], [4.002, 4.245, 4.002], [0.0, 4.245, 4.002], [0.0, 9.905, 4.002], [-4.002, 4.245, 4.002], [-2.001, 2.83, 4.002], [2.001, 8.49, 4.002], [2.001, 2.83, 4.002], [-2.001, 8.49, 4.002], [-2.001, 1.415, 6.004], [2.001, 7.075, 6.004], [2.001, 1.415, 6.004], [-2.001, 7.075, 6.004], [0.0, 5.66, 6.004], [-4.002, 5.66, 6.004], [4.002, 5.66, 6.004], [0.0, 0.0, 6.004], [-3.987, 4.22, 7.973], [-0.022, 9.882, 7.977], [3.997, 4.281, 8.033], [-0.001, 4.278, 8.027], [1.998, 8.512, 7.969], [1.999, 2.865, 7.965], [-2.037, 8.497, 8.02], [-1.973, 2.837, 8.02], [-6.008, 6.987, 9.825], [-3.986, 5.636, 9.948], [-0.03, 11.304, 9.95], [-0.063, 5.782, 9.991], [4.054, 5.793, 9.996], [1.991, 7.135, 9.954], [-2.079, 7.127, 10.033], [6.069, 7.134, 10.039], [1.978, 8.609, 11.879], [1.992, 3.054, 11.888], [-4.082, 4.347, 12.04], [0.042, 10.022, 12.051], [4.068, 4.771, 12.255], [-0.084, 4.764, 12.242], [-2.146, 8.306, 12.728], [-1.889, 2.666, 12.74], [3.425, 7.418, 13.762], [0.527, 7.409, 13.766], [-5.956, 7.342, 14.236], [-4.354, 4.978, 14.897], [0.385, 10.665, 14.892], [5.252, 5.196, 14.985], [-1.256, 5.16, 15.016], [1.992, 4.92, 15.017], [-2.74, 2.558, 16.044], [-1.256, 8.24, 16.107], [0.297, 2.601, 16.304], [-4.288, 8.289, 16.369], [1.975, 8.399, 16.314], [6.836, 5.768, 17.54], [3.612, 5.829, 17.495], [-6.014, 5.737, 17.658], [-2.815, 5.772, 17.562], [0.378, 5.835, 17.502], [-1.245, 3.314, 18.788], [-4.389, 3.258, 18.815], [2.005, 3.347, 18.836], [-2.735, 8.969, 18.924], [0.361, 8.933, 18.912], [0.386, 0.871, 20.228], [5.229, 6.48, 20.169], [-4.4, 6.527, 20.215], [-1.202, 6.425, 20.238], [2.01, 6.448, 20.169], [0.396, 3.889, 21.435], [-2.869, 3.9, 21.382], [3.593, 4.039, 21.488], [6.837, 4.121, 21.609], [-5.982, 4.048, 21.452]]}}, {"contact_face": "(0001)", "contact_strains_percent": [0.1, -6.1], "area_angstrom2": 90.6, "formula": "Be45Mg75Te54", "electron_barrier_eV": 1.11, "hole_barrier_eV": 1.3, "interface_energy_J_per_m2": -0.16, "rough_electron_barriers_at_the_semiconductors_upper_and_lower_faces_from_the_field_in_its_middle_eV": [1.22, 1.0], "k_mesh": [4, 2, 1], "largest_force_eV_per_angstrom": 0.074, "relaxation_settled": true, "thickest_mixed_layer_angstrom": 2.7, "contact_atoms": 75, "contact_atoms_over_3.6_angstrom_from_the_semiconductors": 52, "structure_from_the_learned_potential": {"lattice_angstrom": [[8.005, 0.0, 0.0], [0.0, 11.32, 0.0], [-3.669, 2.385, 45.08]], "species": ["Mg", "Mg", "Mg", "Mg", "Mg", "Mg", "Mg", "Mg", "Mg", "Mg", "Mg", "Te", "Mg", "Mg", "Mg", "Mg", "Mg", "Mg", "Te", "Mg", "Te", "Te", "Mg", "Te", "Mg", "Te", "Te", "Be", "Te", "Be", "Be", "Te", "Be", "Be", "Be", "Te", "Be", "Be", "Te", "Te", "Te", "Te", "Te", "Te", "Te", "Be", "Be", "Be", "Be", "Te", "Te", "Te", "Te", "Be", "Be", "Be", "Be", "Te", "Te", "Te", "Te", "Be", "Be", "Be", "Be", "Te", "Te", "Te", "Te", "Be", "Be", "Be", "Be", "Te", "Te", "Te", "Te", "Be", "Be", "Be", "Be", "Te", "Te", "Te", "Te", "Be", "Be", "Be", "Be", "Te", "Te", "Te", "Te", "Be", "Be", "Be", "Be", "Te", "Te", "Te", "Te", "Be", "Be", "Be", "Be", "Be", "Be", "Be", "Te", "Be", "Te", "Te", "Te", "Be", "Te", "Te", "Te", "Te", "Mg", "Mg", "Mg", "Mg", "Te", "Mg", "Mg", "Mg", "Mg", "Mg", "Mg", "Mg", "Mg", "Mg", "Mg", "Mg", "Mg", "Mg", "Mg", "Mg", "Mg", "Mg", "Mg", "Mg", "Mg", "Mg", "Mg", "Mg", "Mg", "Mg", "Mg", "Mg", "Mg", "Mg", "Mg", "Mg", "Mg", "Mg", "Mg", "Mg", "Mg", "Mg", "Mg", "Mg", "Mg", "Mg", "Mg", "Mg", "Mg", "Mg", "Mg", "Mg", "Mg", "Mg", "Mg", "Mg"], "cartesian_positions_angstrom": [[2.785, 10.021, -17.534], [5.644, 11.021, -17.507], [1.278, 3.79, -17.263], [4.932, 7.977, -17.278], [7.06, 5.844, -17.185], [0.59, 0.656, -17.192], [6.334, 2.756, -17.207], [3.508, 1.741, -17.158], [7.847, 9.052, -17.127], [4.144, 4.848, -16.929], [1.94, 6.939, -16.707], [0.075, 2.251, -14.795], [1.928, 9.656, -14.756], [6.807, 10.953, -14.653], [7.168, 7.494, -14.628], [4.118, 7.088, -14.486], [6.118, 4.37, -14.424], [1.966, 4.554, -14.357], [4.176, 11.052, -13.576], [1.812, 7.67, -12.55], [7.997, 5.48, -12.601], [4.06, 4.562, -12.435], [5.464, 8.766, -12.334], [0.095, 9.99, -12.273], [4.014, 1.884, -11.922], [6.05, 1.388, -10.034], [2.003, 1.406, -10.025], [0.045, 11.231, -10.101], [5.913, 7.172, -10.0], [7.97, 5.852, -10.074], [4.022, 5.644, -10.011], [2.065, 7.072, -9.89], [4.021, 0.301, -9.408], [6.028, 2.826, -8.004], [1.984, 2.856, -8.004], [7.987, 4.283, -8.115], [6.02, 8.484, -7.967], [1.98, 8.508, -7.946], [8.005, 9.904, -8.045], [4.02, 4.212, -8.046], [4.005, 9.839, -7.922], [6.004, 7.075, -6.004], [6.004, 1.415, -6.004], [2.001, 7.075, -6.004], [2.001, 1.415, -6.004], [0.0, 0.0, -6.004], [0.0, 5.66, -6.004], [4.002, 0.0, -6.004], [4.002, 5.66, -6.004], [0.0, 9.905, -4.002], [0.0, 4.245, -4.002], [4.002, 9.905, -4.002], [4.002, 4.245, -4.002], [2.001, 2.83, -4.002], [2.001, 8.49, -4.002], [6.004, 2.83, -4.002], [6.004, 8.49, -4.002], [2.001, 1.415, -2.001], [2.001, 7.075, -2.001], [6.004, 1.415, -2.001], [6.004, 7.075, -2.001], [4.002, 5.66, -2.001], [4.002, 0.0, -2.001], [0.0, 5.66, -2.001], [0.0, 0.0, -2.001], [4.002, 4.245, 0.0], [4.002, 9.905, 0.0], [0.0, 4.245, 0.0], [0.0, 9.905, 0.0], [6.004, 8.49, 0.0], [6.004, 2.83, 0.0], [2.001, 8.49, 0.0], [2.001, 2.83, 0.0], [6.004, 7.075, 2.001], [6.004, 1.415, 2.001], [2.001, 7.075, 2.001], [2.001, 1.415, 2.001], [0.0, 0.0, 2.001], [0.0, 5.66, 2.001], [4.002, 0.0, 2.001], [4.002, 5.66, 2.001], [0.0, 9.905, 4.002], [0.0, 4.245, 4.002], [4.002, 9.905, 4.002], [4.002, 4.245, 4.002], [2.001, 2.83, 4.002], [2.001, 8.49, 4.002], [6.004, 2.83, 4.002], [6.004, 8.49, 4.002], [2.001, 1.415, 6.004], [2.001, 7.075, 6.004], [6.004, 1.415, 6.004], [6.004, 7.075, 6.004], [4.002, 5.66, 6.004], [4.002, 0.0, 6.004], [0.0, 5.66, 6.004], [0.0, 0.0, 6.004], [8.001, 4.232, 7.999], [3.995, 4.226, 8.008], [0.012, 9.897, 8.016], [3.986, 9.903, 8.021], [1.992, 2.854, 7.957], [5.996, 8.506, 7.979], [5.999, 2.845, 7.984], [2.002, 8.474, 8.02], [0.004, 5.681, 9.942], [3.985, 11.33, 9.976], [0.015, 11.322, 9.972], [5.991, 7.018, 9.902], [3.992, 5.645, 9.974], [2.001, 1.5, 10.014], [5.99, 1.421, 10.02], [2.006, 7.054, 10.037], [2.028, 3.08, 11.969], [-0.015, 4.427, 12.082], [7.982, 10.093, 12.136], [3.864, 10.239, 12.195], [4.036, 4.484, 12.194], [5.847, 8.335, 12.294], [7.558, 1.62, 12.499], [4.521, 1.676, 12.739], [2.015, 8.104, 12.698], [1.971, 1.91, 14.222], [1.833, 4.988, 14.225], [6.324, 4.001, 14.57], [4.531, 6.559, 14.556], [7.392, 7.323, 14.665], [0.938, 10.406, 14.836], [4.526, 9.606, 14.989], [6.248, 0.992, 15.167], [2.012, 7.318, 16.087], [3.38, 1.682, 16.904], [3.888, 4.9, 17.065], [1.044, 3.728, 17.09], [6.923, 5.821, 17.196], [7.683, 8.904, 17.316], [2.595, 10.001, 17.386], [4.746, 7.878, 17.475], [0.349, 0.69, 17.443], [6.131, 2.809, 17.519], [5.453, 10.946, 17.621], [0.894, 5.518, 19.741], [5.959, 4.53, 19.976], [3.077, 3.436, 19.693], [1.593, 8.546, 19.89], [6.674, 7.546, 19.982], [3.761, 6.5, 20.003], [2.344, 0.385, 19.874], [7.415, 10.609, 20.02], [4.448, 9.576, 20.106], [0.136, 2.453, 19.94], [5.231, 1.388, 20.098], [2.702, 5.16, 22.542], [7.82, 4.173, 22.532], [4.919, 3.137, 22.604], [3.416, 8.234, 22.678], [0.523, 7.222, 22.554], [5.616, 6.199, 22.656], [4.168, 11.321, 22.642], [1.26, 10.295, 22.548], [6.332, 9.259, 22.648], [2.023, 2.096, 22.46], [7.098, 1.048, 22.577], [0.882, 5.529, 25.225], [6.006, 4.455, 25.283], [3.09, 3.481, 25.145], [1.604, 8.564, 25.268], [6.722, 7.589, 25.32], [3.812, 6.525, 25.277], [2.316, 0.336, 25.123], [7.418, 10.614, 25.175], [4.525, 9.628, 25.357], [0.186, 2.449, 25.072], [5.222, 1.379, 25.183]]}, "structure_relaxed_in_r2scan": {"lattice_angstrom": [[8.005, 0.0, 0.0], [0.0, 11.32, 0.0], [-3.73, 2.386, 45.119]], "species": ["Mg", "Mg", "Mg", "Mg", "Mg", "Mg", "Mg", "Mg", "Mg", "Mg", "Mg", "Te", "Mg", "Mg", "Mg", "Mg", "Mg", "Mg", "Te", "Mg", "Te", "Te", "Mg", "Te", "Mg", "Te", "Te", "Be", "Te", "Be", "Be", "Te", "Be", "Be", "Be", "Te", "Be", "Be", "Te", "Te", "Te", "Te", "Te", "Te", "Te", "Be", "Be", "Be", "Be", "Te", "Te", "Te", "Te", "Be", "Be", "Be", "Be", "Te", "Te", "Te", "Te", "Be", "Be", "Be", "Be", "Te", "Te", "Te", "Te", "Be", "Be", "Be", "Be", "Te", "Te", "Te", "Te", "Be", "Be", "Be", "Be", "Te", "Te", "Te", "Te", "Be", "Be", "Be", "Be", "Te", "Te", "Te", "Te", "Be", "Be", "Be", "Be", "Te", "Te", "Te", "Te", "Be", "Be", "Be", "Be", "Be", "Be", "Be", "Te", "Be", "Te", "Te", "Te", "Be", "Te", "Te", "Te", "Te", "Mg", "Mg", "Mg", "Mg", "Te", "Mg", "Mg", "Mg", "Mg", "Mg", "Mg", "Mg", "Mg", "Mg", "Mg", "Mg", "Mg", "Mg", "Mg", "Mg", "Mg", "Mg", "Mg", "Mg", "Mg", "Mg", "Mg", "Mg", "Mg", "Mg", "Mg", "Mg", "Mg", "Mg", "Mg", "Mg", "Mg", "Mg", "Mg", "Mg", "Mg", "Mg", "Mg", "Mg", "Mg", "Mg", "Mg", "Mg", "Mg", "Mg", "Mg", "Mg", "Mg", "Mg", "Mg", "Mg"], "cartesian_positions_angstrom": [[2.783, 10.021, -17.545], [5.634, 11.027, -17.503], [1.274, 3.779, -17.241], [4.936, 7.957, -17.323], [7.069, 5.822, -17.212], [0.588, 0.659, -17.134], [6.346, 2.744, -17.184], [3.494, 1.738, -17.149], [7.832, 9.061, -17.13], [4.154, 4.844, -16.941], [1.934, 6.939, -16.677], [0.052, 2.223, -14.722], [1.895, 9.689, -14.759], [6.76, 10.901, -14.661], [7.205, 7.45, -14.622], [4.137, 7.095, -14.498], [6.123, 4.383, -14.434], [1.971, 4.588, -14.371], [4.139, 11.017, -13.499], [1.809, 7.633, -12.601], [8.009, 5.393, -12.527], [4.061, 4.611, -12.392], [5.476, 8.722, -12.383], [0.085, 9.983, -12.239], [4.003, 1.926, -11.975], [6.05, 1.418, -10.049], [1.99, 1.431, -10.04], [0.035, 11.237, -10.111], [5.922, 7.178, -9.983], [7.977, 5.86, -10.083], [4.023, 5.655, -10.03], [2.064, 7.091, -9.894], [4.018, 0.313, -9.466], [6.023, 2.83, -8.018], [1.989, 2.852, -8.02], [7.992, 4.281, -8.093], [6.02, 8.49, -7.98], [1.981, 8.508, -7.965], [8.005, 9.916, -8.03], [4.016, 4.224, -8.036], [4.004, 9.866, -7.936], [6.004, 7.075, -6.004], [6.004, 1.415, -6.004], [2.001, 7.075, -6.004], [2.001, 1.415, -6.004], [0.0, 0.0, -6.004], [0.0, 5.66, -6.004], [4.002, 0.0, -6.004], [4.002, 5.66, -6.004], [0.0, 9.905, -4.002], [0.0, 4.245, -4.002], [4.002, 9.905, -4.002], [4.002, 4.245, -4.002], [2.001, 2.83, -4.002], [2.001, 8.49, -4.002], [6.004, 2.83, -4.002], [6.004, 8.49, -4.002], [2.001, 1.415, -2.001], [2.001, 7.075, -2.001], [6.004, 1.415, -2.001], [6.004, 7.075, -2.001], [4.002, 5.66, -2.001], [4.002, 0.0, -2.001], [0.0, 5.66, -2.001], [0.0, 0.0, -2.001], [4.002, 4.245, 0.0], [4.002, 9.905, 0.0], [0.0, 4.245, 0.0], [0.0, 9.905, 0.0], [6.004, 8.49, 0.0], [6.004, 2.83, 0.0], [2.001, 8.49, 0.0], [2.001, 2.83, 0.0], [6.004, 7.075, 2.001], [6.004, 1.415, 2.001], [2.001, 7.075, 2.001], [2.001, 1.415, 2.001], [0.0, 0.0, 2.001], [0.0, 5.66, 2.001], [4.002, 0.0, 2.001], [4.002, 5.66, 2.001], [0.0, 9.905, 4.002], [0.0, 4.245, 4.002], [4.002, 9.905, 4.002], [4.002, 4.245, 4.002], [2.001, 2.83, 4.002], [2.001, 8.49, 4.002], [6.004, 2.83, 4.002], [6.004, 8.49, 4.002], [2.001, 1.415, 6.004], [2.001, 7.075, 6.004], [6.004, 1.415, 6.004], [6.004, 7.075, 6.004], [4.002, 5.66, 6.004], [4.002, 0.0, 6.004], [0.0, 5.66, 6.004], [0.0, 0.0, 6.004], [8.007, 4.243, 7.982], [4.002, 4.234, 7.985], [0.019, 9.903, 8.001], [3.993, 9.906, 8.006], [1.999, 2.86, 7.961], [6.004, 8.507, 7.989], [6.007, 2.847, 7.996], [2.007, 8.472, 8.036], [0.017, 5.691, 9.941], [3.999, 11.351, 9.966], [0.027, 11.337, 9.964], [5.998, 7.033, 9.897], [3.997, 5.657, 9.961], [2.017, 1.505, 9.976], [6.003, 1.423, 9.994], [2.014, 7.072, 10.04], [2.042, 3.073, 11.936], [-0.01, 4.392, 12.035], [8.019, 10.093, 12.09], [3.882, 10.246, 12.149], [4.055, 4.445, 12.119], [5.866, 8.351, 12.312], [7.552, 1.595, 12.535], [4.544, 1.668, 12.813], [2.046, 8.096, 12.791], [1.979, 1.911, 14.157], [1.804, 4.997, 14.204], [6.406, 4.074, 14.688], [4.508, 6.526, 14.488], [7.337, 7.34, 14.695], [0.958, 10.395, 14.84], [4.517, 9.612, 14.979], [6.281, 1.003, 15.222], [2.021, 7.354, 16.041], [3.38, 1.685, 16.908], [3.887, 4.893, 17.07], [1.036, 3.715, 17.075], [6.943, 5.835, 17.253], [7.672, 8.934, 17.323], [2.612, 10.002, 17.38], [4.76, 7.883, 17.492], [0.377, 0.704, 17.452], [6.12, 2.822, 17.552], [5.451, 10.971, 17.637], [0.877, 5.506, 19.785], [5.946, 4.527, 20.003], [3.056, 3.423, 19.701], [1.588, 8.531, 19.903], [6.678, 7.543, 20.016], [3.757, 6.499, 20.027], [2.338, 0.38, 19.907], [7.413, 10.619, 20.05], [4.46, 9.57, 20.121], [0.122, 2.43, 20.003], [5.205, 1.392, 20.136], [2.689, 5.14, 22.567], [7.804, 4.158, 22.548], [4.907, 3.129, 22.657], [3.406, 8.222, 22.672], [0.511, 7.211, 22.597], [5.604, 6.196, 22.687], [4.149, 11.305, 22.685], [1.256, 10.293, 22.554], [6.328, 9.258, 22.683], [2.006, 2.086, 22.492], [7.089, 1.043, 22.606], [0.883, 5.524, 25.246], [6.005, 4.463, 25.318], [3.085, 3.469, 25.174], [1.594, 8.564, 25.274], [6.72, 7.592, 25.36], [3.805, 6.517, 25.317], [2.313, 0.334, 25.151], [7.42, 10.614, 25.178], [4.524, 9.619, 25.364], [0.171, 2.45, 25.092], [5.22, 1.372, 25.201]]}}], "notes_on_the_results": {"notes": ["in cells 1, 2, 3 and 4 the two interfaces together are rich in the semiconductor's anions, as the search could choose among a face's endings and add atoms; a real contact with fewer to draw on could have another barrier", "in all of its cells the two crystals have mixed, so the interface isn't abrupt: the barrier there is that of the mixed layer found, and not of the contact's own crystal and face, and the interface energy includes the heat of that reaction, as far as this thin cell and short search let it go", "the search could add or remove atoms at the chemical potentials given, as if from a reservoir, and the interface energy includes what that gained; had the two crystals been their only source, with pure elements left over, the same cells would give 0.17 J/m², or less if those elements reacted in turn", "in cell 3 the thin contact has sheared, changed its structure or lost its order, as most atoms in its middle have left its crystal's sites, and the interface energy includes what that gained"]}, "run_times": ["structure search with the learned potential PET-MAD, 4 runs (131 to 174 atoms): 543 to 717 s each on 16 vCPUs (AMD EPYC).", "r²SCAN relaxation in our DFT code, 4 runs (131 to 174 atoms): 102 to 278 s each on 16 vCPUs (AMD EPYC, Intel Xeon).", "r²SCAN single point in our DFT code (158 atoms): 805 s on 16 vCPUs (AMD EPYC).", "r²SCAN single point in our DFT code, 3 runs (131 to 174 atoms): 113 to 436 s each on 16 vCPUs (AMD EPYC, Intel Xeon)."]}